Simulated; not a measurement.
{"formula": "C10H8Cl2CoN2", "space_group": "P-1", "property": "relaxed structure and formation energy", "method": {"name": "r²SCAN+rVV10", "program": "dft", "known_error": "On molecular and organic crystals with hydrogen in our tests, none with a Hubbard U, it put 14 formation energies 0.1 eV per atom below their measured enthalpies, and made volumes 5% too small, on average. Its competing phases and elements may have used any of our builds. Put on one zero, their energies agreed within 0.13 meV per atom in nine of ten, but about one magnetic run in fifty ended in another state."}, "notes": ["The hull is built from a list of measured and predicted phases of these elements, in the same method. Most of those were relaxed by a learned potential and then loosely by DFT, which in a few left the potential's cell as it was.", "In our tests the cohesive energies of 22 transition metals missed by 0.4 eV per atom on average, and a compound carries its elements' errors in proportion.", "The formation energy leaves out zero-point energy, which matters with so much hydrogen.", "The cohesive energy is relative to free atoms, and not to free molecules.", "An organic compound can lie far above the hull and still keep, since its bonds change only over high barriers.", "The groups are judged by their atoms' distances, and leave out bonds to metals.", "A label such as N1 counts that element's sites, in the structure's order.", "The formation energy is relative to N₂ molecules, H₂ molecules, ferromagnetic fcc Co (lower in r²SCAN+rVV10 than its usual form), graphite and Cl₂ molecules.", "Our list of phases has no other structure of this formula, so none was compared.", "Without a U, the gap in r²SCAN+rVV10 of a compound with moments on an open d shell can be several times too narrow.", "r²SCAN+rVV10 can choose the wrong magnetic order, or give one to a crystal that really has none."], "caution": "Some of these results are doubtful; see the notes after them.", "structure": {"cell": {"a": 8.054, "b": 8.183, "c": 8.552, "alpha": 108.76, "beta": 107.41, "gamma": 91.36}, "sites": [["N", "2i", 0.1701, 0.4383, 0.1877], ["N", "2i", 0.2462, 0.2851, 0.9057], ["H", "2i", 0.1029, 0.4128, 0.3927], ["H", "2i", 0.1192, 0.7331, 0.5426], ["H", "2i", 0.1899, 0.9347, 0.3961], ["H", "2i", 0.2557, 0.812, 0.1223], ["H", "2i", 0.2834, 0.0555, 0.7379], ["H", "2i", 0.3254, 0.6897, 0.9001], ["H", "2i", 0.3854, 0.1978, 0.5577], ["H", "2i", 0.409, 0.5233, 0.6464], ["Co", "2i", 0.1719, 0.1757, 0.0639], ["C", "2i", 0.1361, 0.5061, 0.3376], ["C", "2i", 0.1437, 0.6836, 0.419], ["C", "2i", 0.1848, 0.7951, 0.3392], ["C", "2i", 0.2131, 0.5464, 0.1115], ["C", "2i", 0.2196, 0.726, 0.1834], ["C", "2i", 0.2574, 0.4601, 0.9529], ["C", "2i", 0.291, 0.195, 0.7669], ["C", "2i", 0.3142, 0.5491, 0.8602], ["C", "2i", 0.3481, 0.2745, 0.6682], ["C", "2i", 0.3602, 0.4547, 0.7165], ["Cl", "2i", 0.0532, 0.9026, 0.8323], ["Cl", "2i", 0.4305, 0.1426, 0.2423]], "relaxed_in": "r²SCAN+rVV10", "before_relaxation": {"source": "a measured one from the Crystallography Open Database", "space_group": "P-1", "cell": {"a": 8.222, "b": 8.282, "c": 8.656, "alpha": 109.17, "beta": 106.61, "gamma": 92.52}, "sites": [["N", "2i", 0.1694, 0.4401, 0.1872], ["N", "2i", 0.2501, 0.2847, 0.909], ["H", "2i", 0.1036, 0.436, 0.3886], ["H", "2i", 0.1172, 0.7323, 0.5186], ["H", "2i", 0.1889, 0.9156, 0.3831], ["H", "2i", 0.2505, 0.7958, 0.1252], ["H", "2i", 0.2918, 0.0747, 0.7419], ["H", "2i", 0.3196, 0.6673, 0.8938], ["H", "2i", 0.3808, 0.2083, 0.576], ["H", "2i", 0.3968, 0.5087, 0.6532], ["Co", "2i", 0.1724, 0.1752, 0.067], ["C", "2i", 0.1345, 0.5105, 0.335], ["C", "2i", 0.1414, 0.6865, 0.4129], ["C", "2i", 0.1844, 0.7941, 0.3335], ["C", "2i", 0.2138, 0.546, 0.1112], ["C", "2i", 0.2208, 0.7234, 0.1815], ["C", "2i", 0.2591, 0.4581, 0.9536], ["C", "2i", 0.2964, 0.1963, 0.7722], ["C", "2i", 0.3138, 0.5453, 0.8605], ["C", "2i", 0.3505, 0.2749, 0.6733], ["C", "2i", 0.3595, 0.4517, 0.7187], ["Cl", "2i", 0.0543, 0.9021, 0.8326], ["Cl", "2i", 0.4236, 0.1453, 0.2451]]}}, "values": {"formation_energy_eV_per_atom": -0.153, "energy_above_hull_meV_per_atom": 216, "cohesive_energy_eV_per_atom": 5.07, "band_gap_eV": 1.62, "gap_is_direct": true, "least_direct_gap_eV": 1.62, "density_g_per_cm3": 1.88, "volume_Å3_per_atom": 10.97, "magnetic_order": "ferromagnetic", "kind_of_order_is_decided_in_this_method": false, "net_moment_μB_per_formula_unit": 3.0, "covalent_groups_of_non_metals_per_formula_unit": {"C10H8N2": 1}, "dimensions_of_bonding": 0, "is_polar": false, "nearest_neighbours_Å": {"H–C": 1.08, "N–C": 1.34, "N–Co": 2.06, "Co–Cl": 2.27}, "neighbours": {"N1 and N2": "2 C at 1.34 to 1.35 Å (119° apart) and 1 Co at 2.06 to 2.07 Å", "H1, H2, H3, H4, H5, H6, H7 and H8": "1 C at 1.08 Å", "Co": "2 N at 2.06 and 2.07 Å and 3 Cl (1 at 2.27 and 2 at 2.40 Å) [CoN₂Cl₃ square pyramid]", "C1 and C7": "1 H at 1.08 Å, 1 N at 1.34 Å and 1 C at 1.39 Å (N–C–C 122 to 123°)", "C2, C3, C5, C8, C9 and C10": "1 H at 1.08 Å and 2 C at 1.39 Å (C–C–C 118 to 119°)", "C4 and C6": "1 N at 1.35 Å and 2 C at 1.39 to 1.47 Å", "Cl1": "2 Co at 2.40 Å (97° apart)", "Cl2": "1 Co at 2.27 Å"}, "shortest_distances_of_other_pairs_Å": {"Co–Co": 3.6}, "lowest_mixture_of_other_formulas": [{"formula": "NH4Cl", "space_group": "P-43m", "share_of_atoms": 0.522, "formation_energy_eV_per_atom": -0.706, "structure_is_from": "the Materials Project"}, {"formula": "C", "share_of_atoms": 0.435}, {"formula": "Co", "share_of_atoms": 0.043}], "energy_above_that_mixture_meV_per_atom": 216}, "measured": ["Measured at 180 K: a = 8.222 Å, b = 8.282 Å, c = 8.656 Å, α = 109.17°, β = 106.61° and γ = 92.52° (Liu et al., Inorganic chemistry, 2017; COD 4345244). The relaxed volume is 4.3% smaller. In the measured cell, the relaxed fractional coordinates put every atom but H within 0.07 Å of its measured place, and every H within 0.21 Å. A measured place of H is often rough, above all where it was found with X-rays, which hardly see H and put it too near the atom that it is bonded to.", "Measured: volume 11.46 Å³/atom (180 K, diffraction)."], "notes_on_the_results": {"notes": ["DFT reaches this structure both by itself and after a learned potential has taken the relaxation's first steps. No distortion of lower symmetry was looked for, except any that an order of spins or orbitals brings, so the crystal may be unstable against one.", "Another state ties with parallel spins, which are shown by convention.", "The lowest orders that were compared lie within 1 meV per magnetic atom of each other, so in this method the crystal would order only below about 10 K, if at all, unless other pairs of spins couple more strongly.", "Through its 2 N and 3 Cl, Co shares an edge with 1 Co. That count leaves out C.", "The strongest bonds, judged by their lengths, form separate Co₂C₂₀N₄H₁₆Cl₄ groups, and the shortest contact between those is H–H at 2.38 Å. Between atoms other than H it is C–C at 3.31 Å.", "The magnetic order is undecided, since the lowest states are too close to rank with confidence.", "The gap depends on the order: in r²SCAN+rVV10 and on the same k-points, another state, with opposed spins and no net moment, has a gap that is 0.05 eV wider.", "The band gap is direct, at the zone-boundary point k = (0.5, 0, 0). Both edges of the gap belong to the minority spin. The valence bands are as high at the zone-boundary point k = (0.5, 0, −0.5), to within 0.01 eV. Here k is in the reciprocal axes of the conventional cell."]}, "run_times": {"relaxation_and_ground_state": ["The learned potential PET-OMat, first guess at the structure, which DFT may not use (46 atoms): 21 s on 4 vCPUs (AMD EPYC).", "r²SCAN+rVV10 single point, 25 runs: from 6 s (46 atoms, 18 k-points, light settings) to 16 s (92 atoms, 9 k-points, spin-polarised, light settings) on 16 vCPUs, summing to 5.0 min.", "r²SCAN+rVV10 relaxation, 10 runs: from 12 s (46 atoms, 3×3×3 k-mesh, spin-polarised, 2 steps) to 58 s (92 atoms, 60 k-points, spin-polarised, 2 steps) on 16 vCPUs (AMD EPYC), summing to 6.1 min.", "r²SCAN+rVV10 single point with band energies, 2 runs (46 atoms, 120 k-points, spin-polarised): 57 s (bands at 38 k-points) and 67 s (bands at 99 k-points) on 16 vCPUs (AMD EPYC).", "Together these used 3.5 vCPU-hours."]}}